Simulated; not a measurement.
{"formula": "CsB7O10(OH)2", "space_group": "C2/c", "property": "elastic stiffness", "method": {"name": "r²SCAN, from the stresses under strains of about 1% with the atoms relaxed, at 0 K", "program": "dft", "known_error": "In our tests of r²SCAN on semiconductors and insulators without moments, the bulk modulus was typically 6% from the measured one (167 crystals), and the shear modulus 4%, mostly too high (57)."}, "notes": ["The constants are the independent ones, in Voigt's notation, with x along a and y in the plane of a and b.", "The first three moduli are a polycrystal's, as Hill's means of Reuss's and Voigt's bounds, and they give the sound speeds and the Debye temperature. The hydrostatic bulk modulus is a single crystal's, in the limit of zero pressure. The minimum conductivity is Cahill's estimate of what vibrations alone would carry in the same solid fully disordered, at high temperature, and isn't the crystal's.", "An elastically stable crystal can still have unstable vibrations.", "The remaining notes are on the crystal's structure and ground state.", "The gap in r²SCAN is typically 20 to 30% too narrow, by our tests."], "caution": "Some of these results are doubtful; see the notes after them.", "structure": {"cell": {"a": 9.111, "b": 9.582, "c": 11.967, "beta": 97.97}, "sites": [["Cs", "4e", 0, 0.1874, 0.25], ["H", "8f", 0.1438, 0.4619, 0.8083], ["B", "4e", 0, 0.7785, 0.25], ["B", "8f", 0.078, 0.1631, 0.9485], ["B", "8f", 0.1096, 0.3359, 0.5952], ["B", "8f", 0.2241, 0.4976, 0.4659], ["O", "8f", 0.0136, 0.2648, 0.5155], ["O", "8f", 0.0767, 0.134, 0.8389], ["O", "8f", 0.1109, 0.3135, 0.7069], ["O", "8f", 0.1321, 0.4718, 0.3686], ["O", "8f", 0.1665, 0.0967, 0.0351], ["O", "8f", 0.212, 0.4269, 0.5632]], "relaxed_in": "r²SCAN", "starting_structure": "a measured one from the Crystallography Open Database"}, "values": {"bulk_modulus_GPa": 36.2, "shear_modulus_GPa": 15.7, "young_modulus_GPa": 41.1, "poisson_ratio": 0.31, "elastically_stable": true, "elastic_constants_GPa": {"C11": 52.4, "C12": 49.5, "C13": 12.4, "C22": 69.2, "C23": 20.0, "C33": 63.8, "C44": 10.5, "C55": 12.1, "C66": 44.3, "C15": 2.3, "C25": -1.1, "C35": 4.8, "C46": -1.0}, "density_g_per_cm3": 2.58, "hydrostatic_bulk_modulus_GPa": 33.6, "bulk_modulus_bounds_GPa": [33.6, 38.8], "shear_modulus_bounds_GPa": [11.1, 20.3], "universal_anisotropy_index": 4.3, "bulk_over_shear_modulus": 2.31, "young_moduli_along_x_y_z_GPa": [16.0, 20.0, 55.2], "linear_compressibilities_along_x_y_z_per_TPa": [20.0, -4.02, 13.8], "longitudinal_sound_speed_km_per_s": 4.7, "transverse_sound_speed_km_per_s": 2.46, "mean_sound_speed_km_per_s": 2.76, "debye_temperature_K": 361, "minimum_lattice_thermal_conductivity_W_per_m_K": 1.0}, "ground_state": {"method": "r²SCAN", "program": "dft", "energy_above_hull_meV_per_atom": 0, "magnetic_order": "none"}, "notes_on_the_results": {"notes": ["The crystal is so anisotropic that its polycrystal's shear modulus, and what follows from that, is only a rough guide."]}, "run_times": {"this_property": ["r²SCAN relaxation in a fixed cell for the elastic constants, 9 runs (44 atoms, 45 k-points): from 16 s (3 steps) to 50 s (8 steps) on 16 vCPUs (AMD EPYC), summing to 5.4 min."]}}